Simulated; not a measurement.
{"formula": "C", "space_group": "P6_3/mmc", "property": "the elastic constants, and the bulk, shear and Young's moduli", "method": {"name": "small strains, starting from the crystal as relaxed in vdW-DF-cx", "program": "VASP 6.6.1", "run_in": "vdW-DF-cx", "as_run": ["VASP strained the relaxed crystal, in vdW-DF-cx."], "by_quantity": ["bulk modulus: vdW-DF-cx, Hill's mean"], "in_general": "The cell is strained slightly along each independent direction, its atoms are relaxed, and the elastic constants are read from the stresses, in the ground state's own method and magnetic order. The moduli are Hill's means for a dense polycrystal at 0 K. They say how a perfect crystal gives at first, and nothing of when it yields or breaks. Our DFT code, VASP or ABINIT gives the forces and stresses, and our own scripts fit the constants to them. Outside our DFT code they also relax the atoms, and they correct VASP's stress for its cutoff."}, "notes": ["VASP strained the relaxed crystal, in vdW-DF-cx."], "caution": "Some of these results are doubtful; see the notes after them.", "values": {"bulk_modulus_in_GPa": 159, "shear_modulus_in_GPa": 115, "Young's_modulus_in_GPa": 277}, "structure": {"cell": {"a": 2.467, "c": 6.577}, "sites": [["C", "2b", 0, 0, 0.25], ["C", "2c", "1/3", "2/3", 0.25]], "relaxed_in": "vdW-DF-cx", "starting_structure": "a measured one from the Crystallography Open Database"}, "notes_on_the_results": {"notes": ["Elastic constants in GPa (atoms relaxed under strains of about 1%, x along a and y in the plane of a and b): C₁₁ = 1066, C₁₂ = 197, C₁₃ = −3.7, C₃₃ = 37.5, C₄₄ = 3.7.", "A polycrystal, by Hill's mean: bulk modulus 159 GPa, shear modulus 115 GPa, Young's modulus 277 GPa, Poisson's ratio 0.21. The crystal is so anisotropic that the mean is only a rough guide, since Reuss's and Voigt's bounds put the bulk modulus between 35.0 and 283 GPa and the shear modulus between 8.7 and 220 GPa."]}, "run_times": {"this_calculation": ["The learned potential PET-OMat, finite-difference Hessian to precondition DFT's relaxation, 4 runs (4 atoms): 1 to 10 s each on 4 vCPUs (AMD EPYC), summing to 21 s.", "VASP, vdW-DF-cx relaxation in a fixed cell for the elastic constants, 4 runs (4 atoms, 9,900 k-points): from 49 s (1 step) to 4.8 min (4 steps) on 16 vCPUs (Intel Xeon), summing to 9.3 min.", "Together these used 2.5 vCPU-hours."]}}